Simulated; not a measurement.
{"formula": "Li2CrPaSe4", "space_group": "P2/m", "property": "relaxed structure and formation energy", "method": {"name": "r²SCAN", "program": "dft", "known_error": "On compounds of Pa to Cm in our tests, with or without rVV10, it missed over 50 measured formation enthalpies by 0.07 to 0.08 eV per atom and 147 volumes by 2.2% on average. Its competing phases and elements may have used any of our builds. Put on one zero, their energies agreed within 0.13 meV per atom in nine of ten, but about one magnetic run in fifty ended in another state."}, "notes": ["A learned potential took the relaxation's first steps, and DFT finished it. No distortion of lower symmetry was looked for, except any that an order of spins or orbitals brings, so the crystal may be unstable against one.", "The values with spin–orbit coupling rest on a further run, with no atom moved and the spins started along c. All the others leave it out. With Pa to Cm we haven't tested the coupling's effect on the formation energy against measurement, and it can differ much between functionals and between programs.", "The hull is built from a list of measured and predicted phases of these elements, in the same method. Most of those were relaxed by a learned potential and then loosely by DFT, which in a few left the potential's cell as it was.", "In our tests the cohesive energies of 22 transition metals missed by 0.4 eV per atom on average, and a compound carries its elements' errors in proportion.", "In our tests the cohesive energies of Th to Cm missed by up to 1 eV per atom.", "The states at the Fermi level are averaged over about 0.1 eV.", "A label such as Li1 counts that element's sites, in the structure's order.", "Our list of phases has no other structure of this formula, so none was compared.", "Few compounds of Pa have been made, so a missing competing phase is likelier than usual.", "A partly filled 5f shell has several states in r²SCAN, and a calculation can end in one that is up to 0.1 eV per atom above the lowest, with another gap and another ranking of the magnetic orders.", "The moments on protactinium are the spins alone, without the orbital moment, which opposes the spin and is usually as large or larger. The real moments on protactinium, and their order, may be quite different, or they may vanish.", "Protactinium has no stable isotope, so this crystal is radioactive.", "Without a U, r²SCAN can turn an insulating sulfide or selenide with moments into a metal, as r²SCAN did GaV₄S₈ in our tests, though most such metals had no gap in HSE06 either.", "r²SCAN can give a metal moments that are too large, or that the real one lacks, and can choose the wrong order.", "r²SCAN puts the magnetic metals Cr, Fe and Co too low in energy beside many of their compounds, so this crystal's energy above the hull may be too high."], "caution": "Some of these results are doubtful; see the notes after them.", "structure": {"cell": {"a": 6.817, "b": 3.89, "c": 6.963, "beta": 109.71}, "sites": [["Li", "1a", 0, 0, 0], ["Li", "1e", 0.5, 0.5, 0], ["Cr", "1f", 0, 0.5, 0.5], ["Pa", "1g", 0.5, 0, 0.5], ["Se", "2m", 0.223, 0, 0.7272], ["Se", "2n", 0.2499, 0.5, 0.2303]], "relaxed_in": "r²SCAN", "before_relaxation": {"source": "a calculated one from the Alexandria database", "space_group": "P2/m", "cell": {"a": 6.657, "b": 3.992, "c": 6.86, "beta": 108.55}, "sites": [["Li", "1a", 0, 0, 0], ["Li", "1e", 0.5, 0.5, 0], ["Cr", "1f", 0, 0.5, 0.5], ["Pa", "1g", 0.5, 0, 0.5], ["Se", "2m", 0.2317, 0, 0.7404], ["Se", "2n", 0.2376, 0.5, 0.2447]]}}, "values": {"formation_energy_eV_per_atom": -1.323, "energy_above_hull_meV_per_atom": 36, "cohesive_energy_eV_per_atom": 4.21, "band_gap_eV": 0.0, "states_at_fermi_level_per_eV_per_atom": 0.26, "unenhanced_sommerfeld_coefficient_mJ_per_K2_per_mol_of_atoms": 0.62, "density_g_per_cm3": 5.85, "volume_Å3_per_atom": 21.73, "magnetic_order": "ferromagnetic", "kind_of_order_is_decided_in_this_method": false, "net_moment_μB_per_formula_unit": 5.0, "formation_energy_with_spin_orbit_eV_per_atom": -1.325, "band_gap_with_spin_orbit_eV": 0.0, "states_at_fermi_level_with_spin_orbit_per_eV_per_atom": 0.29, "dimensions_of_bonding": 3, "is_polar": false, "nearest_neighbours_Å": {"Cr–Se": 2.64, "Li–Se": 2.71, "Pa–Se": 2.84}, "neighbours": {"Li1": "6 Se (4 at 2.72 and 2 at 2.80 Å) [LiSe₆ octahedron]", "Li2": "6 Se (2 at 2.71 and 4 at 2.92 Å) [LiSe₆ octahedron, angles 83 to 97°]", "Cr": "6 Se (4 at 2.64 and 2 at 2.93 Å) [CrSe₆ octahedron, uneven bonds, angles 85 to 95°]", "Pa": "6 Se at 2.84 Å [PaSe₆ octahedron, angles 87 to 93°]", "Se1": "2 Cr at 2.64 Å, 3 Li (1 at 2.80 and 2 at 2.92 Å) and 1 Pa at 2.84 Å", "Se2": "3 Li (1 at 2.71 and 2 at 2.72 Å), 2 Pa at 2.84 Å and 1 Cr at 2.93 Å"}, "shortest_distances_of_other_pairs_Å": {"Li–Li": 3.89, "Cr–Cr": 3.89, "Pa–Pa": 3.89, "Cr–Pa": 3.92, "Li–Cr": 3.97, "Li–Pa": 3.97}, "lowest_mixture_of_other_formulas": [{"formula": "Li2PaSe3", "space_group": "Fddd", "share_of_atoms": 0.51, "formation_energy_eV_per_atom": -1.561, "structure_is_by_analogy": true}, {"formula": "LiCrSe2", "space_group": "P-3m1", "share_of_atoms": 0.32, "formation_energy_eV_per_atom": -1.118, "structure_is_by_analogy": true}, {"formula": "CrPa8Se17", "space_group": "C2/m", "share_of_atoms": 0.13, "formation_energy_eV_per_atom": -1.579, "structure_is_by_analogy": true}, {"formula": "Cr", "share_of_atoms": 0.04}], "energy_above_that_mixture_meV_per_atom": 36}, "notes_on_the_results": {"notes": ["Through its 6 Se, Li1 shares edges with 6 Li, 4 Cr and 2 Pa, and corners with 6 Pa. Through its 6 Se, Li2 shares edges with 6 Li, 2 Cr and 4 Pa, and corners with 6 Cr. Through its 6 Se, Cr shares edges with 6 Li, 2 Cr and 4 Pa, and corners with 6 Li. Through its 6 Se, Pa shares edges with 6 Li, 4 Cr and 2 Pa, and corners with 6 Li.", "The formation energy is relative to bcc Li, antiferromagnetic bcc Cr, tetragonal Pa and trigonal Se.", "The magnetic order is undecided, since the lowest states are too close to rank with confidence.", "It has no gap, as the valence and conduction bands overlap, by at least 0.41 eV. r²SCAN puts the filled 5f levels of protactinium too high and the empty ones too low, which can close a gap, and then makes its magnetic order unreliable.", "With spin–orbit coupling it has no gap, as the valence and conduction bands, of both spins together, overlap by at least 0.33 eV. Without it there is none, as they overlap by at least 0.41 eV. The two overlaps come from different k-points, so a change in them needn't all be the coupling's."]}, "run_times": {"relaxation_and_ground_state": ["The learned potential PET-OMat, first guess at the structure, which DFT may not use (8 atoms): 9 s on 4 vCPUs (AMD EPYC).", "r²SCAN single point (8 atoms, 54 k-points, spin-polarised): 15 s on 4 vCPUs (Intel Xeon).", "r²SCAN single point, 20 runs (spin-polarised): from 8 s (8 atoms, 256 k-points, light settings) to 72 s (16 atoms, 5×5×5 k-mesh, light settings) on 16 vCPUs (Intel Xeon), summing to 9.1 min.", "r²SCAN relaxation, 2 runs (spin-polarised): 26 s (8 atoms, 240 k-points, 7 steps) and 63 s (16 atoms, 280 k-points, 5 steps) on 16 vCPUs (Intel Xeon).", "r²SCAN single point with band energies, 5 runs (8 atoms, 560 k-points, spin-polarised): from 19 s (bands at 36 k-points) to 34 s (bands at 366 k-points) on 16 vCPUs (Intel Xeon), summing to 2.1 min.", "r²SCAN single point with density of states (8 atoms, 120 k-points, 960-point k-mesh for the density of states, spin-polarised): 20 s on 16 vCPUs (Intel Xeon).", "r²SCAN+SOC single point with density of states (8 atoms, 120 k-points, 960-point k-mesh for the density of states): 2.7 min on 16 vCPUs (Intel Xeon).", "r²SCAN+SOC single point with band energies (8 atoms, 120 k-points, bands at 20 k-points): 24 s on 16 vCPUs (Intel Xeon).", "Together these used 4.3 vCPU-hours."]}}